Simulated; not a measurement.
{"formula": "Sr2LaF7", "space_group": "R3m", "property": "band gap", "method": {"name": "HSE06, without phonons or spin–orbit coupling, but for the values that name the coupling", "program": "dft"}, "notes": ["HSE06's band edges were sought on its k-mesh, at points where the ground state's bands lie at or near their edges, and where its own levels pointed to a narrower gap. So a place that symmetry doesn't fix is usually taken from those bands, and is only rough.", "Coordinates of k are in the reciprocal axes of the conventional cell."], "structure": {"cell": {"a": 4.084, "c": 62.97}, "sites": [["Sr", "3a", 0, 0, 0], ["Sr", "3a", 0, 0, 0.1606], ["Sr", "3a", 0, 0, 0.4399], ["Sr", "3a", 0, 0, 0.7201], ["La", "3a", 0, 0, 0.2764], ["La", "3a", 0, 0, 0.5496], ["F", "3a", 0, 0, 0.0406], ["F", "3a", 0, 0, 0.1201], ["F", "3a", 0, 0, 0.1983], ["F", "3a", 0, 0, 0.237], ["F", "3a", 0, 0, 0.3187], ["F", "3a", 0, 0, 0.4008], ["F", "3a", 0, 0, 0.5097], ["F", "3a", 0, 0, 0.6089], ["F", "3a", 0, 0, 0.6805], ["F", "3a", 0, 0, 0.76], ["F", "3a", 0, 0, 0.8143], ["F", "3a", 0, 0, 0.8793], ["F", "3a", 0, 0, 0.9233], ["F", "3a", 0, 0, 0.9624]], "relaxed_in": "r²SCAN", "starting_structure": "a calculated one from the Alexandria database"}, "values": {"band_gap_eV": 7.9, "gap_type": "indirect", "valence_top_at": "near k = (0.33, 0, 1.33)", "conduction_bottom_at": "Γ", "least_direct_gap_eV": 7.95, "least_direct_gap_at": "Γ", "band_gap_with_spin_orbit_eV": 7.83}, "ground_state": {"method": "r²SCAN", "program": "dft", "energy_above_hull_meV_per_atom": 68, "band_gap_eV": 5.86, "magnetic_order": "none"}, "notes_on_the_results": {"notes": ["The gap with spin–orbit coupling is HSE06's, less the 0.07 eV that the coupling takes from the gap in r²SCAN on this structure.", "The remaining notes are on the crystal's structure and ground state.", "The crystal's relaxation began in space group Cm with 20 atoms in the primitive cell, and ended within 0.03 Å of the higher symmetry of space group R3m."], "on_the_method": {"known_error": "In our tests on 19 halides to which it gave over 6 eV, HSE06 was 2 eV narrower than the measured gap on average."}}, "run_times": {"this_property": ["HSE06 single point with band energies (20 atoms, 25 k-points, bands at 10 k-points): 57 s on 16 vCPUs (AMD EPYC).", "r²SCAN+SOC single point with band energies (20 atoms, 36 k-points, with a search for the band edges over many further k-points): 69 s on 16 vCPUs (AMD EPYC).", "Together these used 34 vCPU-minutes.", "Of these, the runs added for a study of the band edges with spin–orbit coupling (methods run: r²SCAN+SOC) used 18 vCPU-minutes.", "A calculation may also rest on runs that weren't added for it."]}}